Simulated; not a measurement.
{"material": "amorphous Si₅₉N₃₆H₅ at 2.569 g/cm³", "nominal_atomic_percent": {"H": 5.0, "N": 36.0, "Si": 59.0}, "how_its_cells_were_made": "Learned potentials (NEPs) cooled 6 melts of about 103 atoms (starting temperature 3300 to 3900 K) at 7.7 to 34 K/ps, at the stated density. Of several coolings of each, the amorphous one of lowest energy was annealed by the learned potential PET-MAD. The amorphous ones were 6 from NEP89. VASP, in r²SCAN+rVV10 without spin, then relaxed each glass's atoms at 0 K. Springs hindered gas molecules from forming while it was hot. The density is an input. So fast a quench leaves far more dangling bonds than a real film has, and the composition may really crystallise or unmix.", "cell": "Number 3 of 6. One cell's values scatter about the glass's.", "atoms_in_the_cell": {"H": 5, "N": 37, "Si": 61}, "structure": {"method": "A learned potential's quench, last relaxed in r²SCAN+rVV10 by our DFT code.", "cubic_cell_side_angstrom": 11.307, "positions_angstrom": {"H": [[0.9, 0.52, 10.95], [1.59, 6.37, 1.81], [5.92, 7.58, 3.72], [3.39, 7.08, 4.72], [4.16, 8.47, 1.19]], "N": [[11.0, 1.84, 1.46], [7.9, 5.16, 4.08], [4.46, 0.47, 10.65], [5.92, 8.72, 7.2], [5.78, 11.26, 3.0], [7.84, 0.2, 4.9], [8.13, 7.14, 2.37], [5.54, 2.19, 1.25], [6.73, 7.12, 11.29], [8.23, 0.96, 1.81], [5.9, 0.28, 8.3], [9.09, 3.61, 2.07], [4.95, 9.09, 1.4], [0.62, 10.27, 2.17], [7.7, 9.55, 0.96], [6.22, 7.45, 4.67], [8.28, 9.03, 5.87], [5.97, 9.43, 10.04], [9.38, 9.45, 3.22], [9.77, 6.95, 5.05], [0.58, 8.01, 3.76], [10.29, 8.34, 0.88], [3.1, 9.96, 3.48], [7.1, 2.52, 3.58], [1.32, 1.09, 3.8], [9.86, 1.81, 4.06], [7.34, 0.48, 10.65], [6.78, 4.71, 1.5], [3.28, 0.35, 1.71], [0.19, 1.67, 6.36], [10.73, 10.57, 4.89], [10.0, 10.97, 0.13], [0.05, 6.74, 9.86], [9.71, 7.43, 7.78], [10.47, 5.83, 2.7], [9.22, 5.79, 0.22], [7.59, 6.29, 6.6]], "Si": [[2.34, 3.05, 11.27], [9.1, 6.33, 3.61], [11.22, 9.8, 0.63], [1.21, 5.14, 4.98], [4.38, 10.43, 2.37], [5.05, 4.75, 9.86], [2.45, 3.65, 8.06], [3.07, 0.01, 9.67], [8.83, 7.47, 6.34], [4.2, 9.01, 7.1], [10.87, 1.15, 11.21], [7.58, 2.17, 10.17], [8.99, 10.18, 4.77], [1.99, 11.16, 2.74], [4.87, 4.55, 5.73], [11.09, 9.51, 3.47], [11.19, 0.94, 4.8], [0.56, 3.42, 6.56], [3.97, 2.81, 4.46], [2.77, 5.03, 10.08], [7.66, 6.15, 1.02], [6.55, 8.87, 5.6], [10.04, 4.03, 7.94], [5.93, 11.15, 9.96], [11.22, 1.0, 8.0], [1.77, 7.16, 9.87], [2.59, 7.45, 7.66], [11.01, 6.34, 8.17], [0.17, 7.29, 5.33], [6.24, 3.53, 0.3], [1.73, 1.85, 9.33], [7.62, 4.01, 2.86], [9.2, 8.6, 8.99], [1.17, 9.02, 6.61], [6.75, 8.58, 8.7], [8.83, 8.61, 1.86], [1.51, 9.56, 10.21], [0.72, 6.45, 3.02], [8.33, 11.1, 0.55], [4.17, 0.78, 5.6], [0.71, 3.27, 1.55], [4.82, 3.57, 7.82], [11.24, 9.98, 8.42], [6.71, 5.85, 5.17], [8.12, 2.93, 6.88], [6.58, 6.45, 9.63], [8.26, 1.88, 4.78], [9.55, 1.98, 2.35], [6.14, 11.01, 4.72], [10.16, 4.78, 1.38], [9.82, 2.27, 9.44], [6.3, 8.79, 0.31], [4.28, 11.26, 7.72], [6.61, 1.35, 2.37], [6.45, 1.94, 8.14], [3.12, 6.08, 5.81], [3.12, 10.0, 5.23], [7.89, 5.17, 7.9], [1.84, 2.8, 3.67], [4.03, 1.5, 0.66], [10.0, 7.24, 10.84]]}}, "density": {"method": "It's an input.", "g_per_cm3": 2.57}, "pressure": {"method": "The static pressure at that density, in r²SCAN+rVV10 by our DFT code.", "known_error": "It was within 1.5 GPa of VASP's in 19 films. It depends on the quench, and isn't a prediction of a deposited film's stress.", "gpa": 0.4}, "thermal_conductivity": {"method": "Calculated by the harmonic theory of Allen and Feldman, in r²SCAN+rVV10 without spin, by our plane-wave PAW DFT code. That relaxed the cell's atoms again at its volume, to 0.003 eV/Å, and found its force constants by perturbation theory, at 500 eV and the k-point (¼, ¼, ¼). They were interpolated to 4×4×4 wavevectors, with the long-ranged forces of the Born charges. A mode's diffusivity sums its couplings to the others by the heat flux, and we gave that sum's delta function a Gaussian's standard deviation of 1.4 meV, which is four spacings of the lower half of the modes. The modes have Bose–Einstein statistics, and the structure is frozen at every temperature. Anharmonicity, the long free paths of sound waves, any electrons' heat and a film's interfaces are left out.", "known_error": "It failed its check, and can read far too low. For 17 films of silicon nitride, silicon and carbon at room temperature, it gave a median 0.7 of the measured value, and 0.4 to 1.0 for eight in ten. It told them apart no better than one constant does. Hydrogenated silicon came out at a third of the measured value, and a bulk diamond-like carbon at under a tenth. Three carbon films read 0.8 to 1.5 at room temperature, and 0.4 to 0.9 at 100 K.", "cautions": ["Some of these results are doubtful; see the notes after them."], "at_300_k_w_per_m_k": 0.863, "along_x_y_and_z_at_300_k_w_per_m_k": [0.824, 0.963, 0.802], "by_temperature_w_per_m_k": {"100 K": 0.413, "150 K": 0.598, "200 K": 0.722, "250 K": 0.805, "300 K": 0.863, "400 K": 0.935, "500 K": 0.976, "600 K": 1.0}, "notes_on_the_results": {"cautions": ["In this cell, halving or doubling the Gaussian changes the value at 100 K by 16%."]}}, "dielectric_response": {"method": "Perturbation theory in r²SCAN+rVV10 by our DFT code, on a shifted 2×2×2 mesh, with the ions' part from the harmonic modes at Γ. One soft mode can dominate that part in a cell.", "known_error": "These weren't checked against measurements, and defect levels in a quenched cell's gap can inflate them. In 16 cells the electronic constant was a median 7% above that of a method in VASP, and the static one 11%.", "electronic_dielectric_constant": 9.15, "static_dielectric_constant": 12.5, "mean_born_charges_e": {"H": -0.27, "N": -2.93, "Si": 1.8}}, "run_times": ["r²SCAN+rVV10 relaxation, perturbation theory with a field and Allen–Feldman sums in our DFT code (103 atoms): 766 s on 16 vCPUs (AMD EPYC)."]}